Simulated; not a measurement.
{"formula": "Sc4RuIr3", "space_group": "I4/mmm", "property": "orbital make-up of the electronic states", "method": {"name": "r²SCAN, with Löwdin's projections of the states", "program": "our DFT code", "known_error": "In our tests on 61 crystals, our DFT code and VASP agreed within 0.05 eV on a centre and 1 point on a share nine times in ten, but another choice of orbitals often changes a share by 10 to 60% of itself, and typically moves a centre by 0.1 eV, or by 0.3 for an early metal's d and 0.7 for a metal's p."}, "notes": ["Our DFT code projects the states on free atoms' orbitals, made orthogonal by Löwdin's method, and our own script averages over energy, so counts and shares are approximate.", "A shell's centre is the mean energy of the middle 80% of its filled states, over all its element's atoms, and its marks are the means around their 10% and 90% points. Its count includes its share of the bonds, so a formally empty shell has one too.", "Energies are from the Fermi level, and states are counted down to −12 eV, or −17 for Sc 3d. A shell may have gaps between its marks, so its centre is a mean and needn't be a level. Weight in a distant band can pull a mark far out, and the centre too.", "Densities of states are of both spins, and are converged to about 5%, except beside narrow peaks and in dips. Those at the Fermi level are averaged over about 0.1 eV, so beside a steep edge they take in its tail.", "The rest of the states lies in shells that aren't named, such as most elements' outer s, or in no orbital, as between the atoms. Most metals' empty p shells aren't projected on, so their neighbours' counts and shares take in part of that weight.", "The d shell of Sc is wide enough to take in part of the neighbours' states, so its weight in the filled states and at the Fermi level can be too high.", "These states are calculated without spin–orbit coupling, which would split Ir 5d."], "structure": {"cell": {"a": 4.528, "c": 12.836}, "sites": [["Sc", "8g", 0, 0.5, 0.1238], ["Ru", "2a", 0, 0, 0], ["Ir", "2b", 0, 0, 0.5], ["Ir", "4e", 0, 0, 0.2497]], "relaxed_in": "r²SCAN", "starting_structure": "a calculated one from the Alexandria database"}, "values": {"filled_shells": {"Sc 3d": {"electrons_per_atom": 1.9, "centre_eV": -2.45, "lower_mark_eV": -4.3, "upper_mark_eV": -0.6}, "Ru 4d": {"electrons_per_atom": 7.5, "centre_eV": -1.83, "lower_mark_eV": -3.6, "upper_mark_eV": -0.9}, "Ir 5d": {"electrons_per_atom": 8.1, "centre_eV": -2.77, "lower_mark_eV": -4.0, "upper_mark_eV": -1.4}}, "states_at_the_fermi_level_per_eV_per_atom": 0.29, "mean_states_per_eV_per_atom_in_ranges_from_the_fermi_level": {"−1.5 to 0 eV": 0.83, "−0.3 to 0 eV": 0.36, "0 to 0.3 eV": 0.23, "0 to 1.5 eV": 0.36}, "shares_at_the_fermi_level_percent": {"Sc 3d": 37, "Ir 5d": 19, "Ru 4d": 9, "the rest": 34}, "states_at_the_fermi_level_per_eV_per_atom_of_its_element": {"Sc 3d": 0.22, "Ru 4d": 0.21, "Ir 5d": 0.15}}, "ground_state": {"method": "r²SCAN", "program": "our DFT code", "energy_above_hull_meV_per_atom": 1, "magnetic_order": "none"}, "notes_on_the_results": {"notes": ["Within 1.5 eV of the Fermi level the density of states, per eV and atom and averaged over about 0.1 eV, is highest (1.74) at the lower end of that range. Within 1.5 eV of the Fermi level it is lowest (0.12) at +0.55 eV."]}, "run_times": {"this_property": ["Our DFT code, r²SCAN single point with density of states (8 atoms, 8×8×8 k-mesh, 15×15×15 k-mesh for the density of states): 16 s on 16 vCPUs (AMD EPYC)."]}}